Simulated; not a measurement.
{"formula": "CdAl2Se2S2", "space_group": "C2", "property": "effective masses", "method": {"name": "r²SCAN without spin–orbit coupling or phonons, as the bare bands' conductivity masses, averaged over each edge's carriers at 300 K", "program": "The DFT code and BoltzTraP2 26.3.1", "known_error": "In our tests against HSE06 with spin–orbit coupling, r²SCAN's mean masses were 8% off for the electrons of 12 semiconductors and 13% off for the holes of nine, which were mostly too light."}, "notes": ["A carrier's mass is the harmonic mean over directions.", "The distance to the next band is the least at one k-point, among the states within 0.1 eV of the edge.", "Coordinates of k are in the reciprocal axes of the conventional cell.", "The remaining notes are on the crystal's structure and ground state.", "The gap in r²SCAN is typically 20 to 30% too narrow, by our tests."], "values": {"electron_mass_mₑ": 0.26, "electron_masses_by_direction_mₑ": {"at 13° from c": 0.23, "at 13° from the normal to the bc plane": 0.24, "along b": 0.34}, "electron_density_of_states_mass_mₑ": 0.26, "effective_density_of_conduction_states_at_300_K_per_cm3": 3.3e+18, "conduction_bottom_at": "Γ", "distance_to_the_next_conduction_band_eV": 0.73, "hole_mass_mₑ": 1.9, "hole_masses_by_direction_mₑ": {"at 6° from a": 0.93, "along b": 3.8, "at 6° from the normal to the ab plane": 4.5}, "hole_density_of_states_mass_mₑ": 2.4, "effective_density_of_valence_states_at_300_K_per_cm3": 9e+19, "valence_top_at": "zone-boundary point k = (0, 0, 0.5)", "distance_to_the_next_valence_band_eV": 0.09}, "structure": {"cell": {"a": 7.986, "b": 10.451, "c": 5.659, "beta": 133.74}, "sites": [["Cd", "2a", 0, 0, 0], ["Al", "2a", 0, 0.5003, 0], ["Al", "2b", 0, 0.7408, 0.5], ["Se", "4c", 0.2263, 0.359, 0.4625], ["S", "4c", 0.2148, 0.6293, 0.9739]], "relaxed_in": "r²SCAN", "starting_structure": "a calculated one from the Open Quantum Materials Database"}, "ground_state": {"method": "r²SCAN", "program": "dft", "energy_above_hull_meV_per_atom": 4, "magnetic_order": "none"}, "run_times": {"this_property": ["r²SCAN single point with band energies (7 atoms, 60 k-points, bands at 93 k-points): 21 s on 4 vCPUs (Intel Xeon).", "r²SCAN single point with band energies, 4 runs (7 atoms, 60 k-points): from 8 s (bands at 297 k-points) to 28 s (bands at 320 k-points) on 16 vCPUs (Intel Xeon), summing to 66 s.", "BoltzTraP2, band interpolation and Boltzmann transport (7 atoms, 4 bands, 623 irreducible k-points): 10 s on 4 vCPUs (AMD EPYC).", "Together these used 20 vCPU-minutes."]}}